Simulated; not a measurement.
{"material": "amorphous Si₅₀Al₃₂Li₁₈ oxide", "family": "silicate glasses and oxynitrides", "design": {"base": "Si", "second": "Al", "second_percent": 32, "third": "Li", "third_percent": 18, "fourth": null, "fourth_percent": 0, "nitrogen": 0}, "nominal_atomic_percent": {"Al": 12.45, "Li": 7.0, "O": 61.09, "Si": 19.46}, "method": "One cell of this glass, which learned potentials quenched from the melt and DFT then relaxed. One cell's values scatter about the glass's. Springs kept the hot anions from pairing. So fast a quench leaves more disorder than a real glass has, and the composition may really crystallise or unmix. VASP then calculated the cells in r²SCAN+rVV10 at one k-point, without spin. A cell counts as relaxed if no force is over 0.15 eV/Å. A learned potential proposes how the ions follow a strain or a field, and directions in which it slides are pinned. That can leave one cell's modulus a fifth too high. The moduli are Voigt's averages, an upper bound. Neighbours are counted within 1.32 times the cation's usual distance to its three nearest anions, and their means are over the cations. The mean bond length averages each kind of bond's median. The formation energy is from the elements' crystals and molecules, whose runs had their own cutoff and k-meshes, with no correction. The electrons' responses are plain r²SCAN's. The spectrum is of independent electrons on a finer mesh, with the empty bands raised by HSE06's shift. Tauc's line is fitted where α is 30,000 to 200,000 per cm, and no gap is given where it ends well below the cells' lowest transitions. The index is at 633 nm, from ε∞ in a finite field, with that spectrum's dispersion.", "check_against_measurements": {"summary": "Against measurements on dense films and bulk glasses of oxides and oxynitrides, this method's mean error, and its root-mean-square error in a change, were: density 1% low and 5% (45 cases); Young's modulus 18% low and 21% (29 cases); index 1% high and 3% (34 cases); dielectric constant κ 3% low and 37% (76 cases); Tauc gap 13% low and 23% (31 cases, and 1 with no value). Over amorphous materials of all sorts, they were 1% high and 2% for 50 bond lengths, and 1% high and 13% for 53 coordination numbers. No formation energy or thermal conductivity was compared.", "properties": {"density": {"bar": "met", "least_change_taken_as_resolved": "12%"}, "Young's modulus": {"bar": "missed, with an error in a change of 21% (23% among films), against a bar of 11% and 64% for predicting no change", "least_change_taken_as_resolved": "26%"}, "refractive index": {"bar": "missed, with an error in a change of 4.1% among films, against a bar of 3.5% and 19% for predicting no change", "least_change_taken_as_resolved": "7%"}, "dielectric constant κ": {"bar": "missed, with an error in a change of 37% (45% among films), against a bar of 15% and 90% for predicting no change", "least_change_taken_as_resolved": "45%"}, "Tauc gap": {"bar": "missed, with an error in a change of 23%, against a bar of 9% and 39% for predicting no change", "least_change_taken_as_resolved": "26%"}, "mean bond length": {"bar": "missed, with an error in a change of 2.7% among films, against a bar of 2% and 22% for predicting no change", "least_change_taken_as_resolved": "4%"}, "mean coordination number": {"bar": "missed, with an error in a change of 13% (15% among films), against a bar of 10% and 69% for predicting no change", "least_change_taken_as_resolved": "17%"}}}, "atoms_in_the_cell": {"Al": 13, "Li": 7, "O": 63, "Si": 20}, "density_g_per_cm3": 2.191, "youngs_modulus_gpa": 56.691, "mean_coordination": 4.025, "mean_bond_length_angstrom": 1.741, "formation_energy_ev_per_atom": -2.957, "static_dielectric_constant": 4.682, "refractive_index": 1.478, "tauc_gap_ev": 6.47, "bulk_modulus_gpa": 35.424, "shear_modulus_gpa": 22.984, "electronic_dielectric_constant": 2.159, "hse06_gap_between_levels_at_gamma_ev": 5.759, "failures": [], "structure_from_the_learned_potential": {"cubic_cell_side_angstrom": 11.431, "positions_angstrom": {"Al": [[2.478, 5.396, 9.183], [6.188, 8.948, 1.646], [3.474, 3.771, 2.033], [6.841, 4.162, 6.359], [7.089, 3.814, 9.016], [8.962, 7.514, 2.187], [3.327, 1.332, 3.765], [4.709, 4.094, 4.476], [8.86, 7.228, 10.766], [5.282, 10.076, 8.289], [0.45, 3.011, 3.385], [7.639, 9.859, 10.402], [1.301, 2.602, 8.375]], "Li": [[7.031, 5.096, 1.118], [9.251, 4.874, 1.89], [4.527, 0.708, 6.921], [5.612, 7.654, 10.229], [7.616, 0.798, 9.137], [0.743, 0.706, 10.921], [4.19, 3.932, 7.578]], "O": [[5.174, 8.077, 5.133], [8.738, 1.345, 1.511], [5.128, 10.354, 6.55], [5.217, 5.923, 0.63], [1.68, 1.027, 9.184], [6.887, 10.326, 8.899], [5.561, 5.416, 5.661], [2.193, 9.73, 8.651], [4.177, 2.753, 3.228], [2.762, 9.362, 1.691], [2.53, 3.827, 8.428], [8.298, 4.264, 5.394], [10.423, 6.644, 5.489], [5.096, 7.754, 2.343], [10.854, 1.704, 2.922], [8.431, 2.03, 4.029], [8.198, 0.057, 10.763], [7.66, 4.193, 2.648], [9.287, 9.009, 10.806], [0.828, 6.384, 3.503], [3.402, 3.83, 5.677], [8.336, 6.569, 0.86], [10.349, 1.628, 10.785], [7.743, 8.8, 2.664], [0.62, 9.07, 11.422], [7.645, 5.156, 7.923], [3.055, 0.361, 2.414], [4.173, 0.004, 8.778], [1.691, 4.096, 2.298], [3.531, 1.253, 5.517], [4.168, 5.441, 9.727], [6.322, 4.17, 10.542], [2.724, 6.435, 1.593], [1.791, 2.255, 4.184], [3.947, 3.692, 0.393], [10.256, 8.567, 1.775], [7.565, 7.183, 9.604], [8.468, 2.781, 9.38], [9.152, 8.947, 4.947], [2.944, 8.248, 10.725], [2.461, 10.869, 10.949], [2.384, 6.991, 8.435], [4.341, 5.161, 2.985], [10.96, 4.266, 4.097], [4.562, 8.595, 8.839], [1.227, 5.175, 10.353], [10.39, 6.639, 10.265], [6.64, 8.878, 11.42], [11.118, 3.076, 8.802], [6.094, 3.221, 7.683], [7.614, 6.964, 5.118], [6.75, 10.179, 4.561], [5.273, 10.399, 1.811], [8.89, 7.53, 7.316], [9.582, 6.263, 3.168], [10.164, 4.192, 11.003], [6.214, 3.21, 4.802], [10.5, 10.979, 0.616], [6.299, 7.283, 7.327], [9.083, 11.049, 3.449], [1.28, 2.251, 6.689], [0.069, 5.789, 1.111], [4.066, 10.145, 4.079]], "Si": [[10.811, 5.864, 4.123], [9.375, 0.66, 0.22], [9.06, 7.496, 5.697], [6.113, 6.945, 5.753], [3.809, 10.377, 2.451], [10.001, 2.978, 9.907], [7.655, 6.785, 8.063], [5.267, 9.707, 5.089], [7.723, 3.496, 4.076], [1.335, 5.751, 2.106], [4.341, 6.439, 1.927], [2.202, 9.374, 0.175], [11.231, 5.468, 10.939], [8.195, 9.806, 3.945], [10.541, 9.366, 0.448], [9.33, 1.184, 3.026], [2.974, 8.323, 9.062], [2.657, 11.176, 9.311], [4.854, 4.714, 10.962], [2.459, 2.502, 5.698]]}}, "structure_relaxed_by_dft": {"cubic_cell_side_angstrom": 11.427, "positions_angstrom": {"Al": [[2.473, 5.391, 9.176], [6.188, 8.952, 1.643], [3.468, 3.771, 2.029], [6.833, 4.155, 6.354], [7.085, 3.808, 9.012], [8.953, 7.512, 2.187], [3.322, 1.33, 3.756], [4.708, 4.092, 4.468], [8.85, 7.23, 10.76], [5.285, 10.06, 8.286], [0.452, 3.014, 3.378], [7.642, 9.864, 10.39], [1.305, 2.59, 8.377]], "Li": [[7.033, 5.092, 1.111], [9.266, 4.877, 1.874], [4.516, 0.696, 6.927], [5.616, 7.644, 10.249], [7.624, 0.785, 9.086], [0.723, 0.683, 10.927], [4.196, 3.947, 7.574]], "O": [[5.164, 8.071, 5.117], [8.722, 1.337, 1.514], [5.118, 10.339, 6.552], [5.209, 5.927, 0.622], [1.686, 1.026, 9.192], [6.894, 10.311, 8.882], [5.553, 5.409, 5.655], [2.194, 9.725, 8.661], [4.175, 2.754, 3.222], [2.761, 9.344, 1.703], [2.528, 3.82, 8.428], [8.296, 4.267, 5.397], [10.421, 6.638, 5.503], [5.104, 7.754, 2.34], [10.849, 1.71, 2.912], [8.435, 2.029, 4.041], [8.206, 0.063, 10.74], [7.673, 4.193, 2.645], [9.282, 9.01, 10.795], [0.831, 6.383, 3.512], [3.398, 3.835, 5.668], [8.339, 6.563, 0.859], [10.351, 1.645, 10.797], [7.736, 8.795, 2.664], [0.623, 9.056, 11.417], [7.621, 5.154, 7.916], [3.036, 0.362, 2.404], [4.181, 11.42, 8.784], [1.684, 4.094, 2.297], [3.54, 1.258, 5.506], [4.17, 5.439, 9.708], [6.325, 4.171, 10.541], [2.72, 6.428, 1.593], [1.789, 2.256, 4.179], [3.937, 3.698, 0.388], [10.241, 8.566, 1.77], [7.552, 7.173, 9.606], [8.475, 2.793, 9.374], [9.148, 8.942, 4.947], [2.949, 8.229, 10.727], [2.474, 10.853, 10.958], [2.374, 6.983, 8.43], [4.342, 5.161, 2.983], [10.963, 4.264, 4.102], [4.563, 8.584, 8.842], [1.237, 5.189, 10.364], [10.381, 6.646, 10.256], [6.647, 8.888, 11.415], [11.127, 3.081, 8.803], [6.092, 3.209, 7.679], [7.606, 6.961, 5.114], [6.744, 10.178, 4.564], [5.269, 10.401, 1.806], [8.873, 7.533, 7.319], [9.58, 6.275, 3.179], [10.164, 4.201, 11.002], [6.212, 3.211, 4.791], [10.503, 10.979, 0.606], [6.286, 7.286, 7.321], [9.076, 11.043, 3.448], [1.288, 2.228, 6.693], [0.058, 5.798, 1.116], [4.066, 10.158, 4.077]], "Si": [[10.809, 5.864, 4.132], [9.371, 0.666, 0.218], [9.054, 7.49, 5.7], [6.101, 6.941, 5.746], [3.804, 10.378, 2.448], [10.005, 2.988, 9.905], [7.638, 6.784, 8.062], [5.26, 9.702, 5.086], [7.726, 3.495, 4.076], [1.329, 5.752, 2.109], [4.339, 6.442, 1.926], [2.205, 9.355, 0.184], [11.228, 5.481, 10.938], [8.189, 9.8, 3.945], [10.538, 9.362, 0.443], [9.325, 1.183, 3.026], [2.974, 8.313, 9.061], [2.665, 11.169, 9.322], [4.851, 4.715, 10.951], [2.458, 2.502, 5.695]]}}, "run_times": ["melt and quench on the learned potential PET-MAD-S 1.6 (with VASP's single points, to correct its pressure), 6 runs (102 to 103 atoms): 5,488 to 5,914 s each on 4 vCPUs (AMD EPYC).", "r²SCAN+rVV10 relaxation in VASP, 6 runs (102 to 103 atoms): 205 to 929 s each on 16 vCPUs (AMD EPYC, Intel Xeon).", "r²SCAN response to a field in VASP, 4 runs (102 to 103 atoms): 706 to 1,368 s each on 16 vCPUs (AMD EPYC).", "r²SCAN+rVV10 force constants in VASP, 4 runs (102 to 103 atoms): 566 to 777 s each on 16 vCPUs (AMD EPYC).", "r²SCAN+rVV10 elastic constants in VASP, 6 runs (102 to 103 atoms): 609 to 1,284 s each on 16 vCPUs (AMD EPYC, Intel Xeon).", "HSE06 levels in VASP, 4 runs (102 to 103 atoms): 101 to 231 s each on 16 vCPUs (AMD EPYC, Intel Xeon).", "r²SCAN optical spectrum in VASP, 4 runs (102 to 103 atoms): 498 to 847 s each on 16 vCPUs (AMD EPYC, Intel Xeon).", "r²SCAN response to a field in VASP (again, by damped steps, as the Born charges had missed their sum rule) (103 atoms): 2,486 s on 16 vCPUs (AMD EPYC)."]}